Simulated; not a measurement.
{"material": "amorphous SiO₂/largely crystalline HfO₂ with an oxide layer of 50% C and 50% Sr", "family": "dipole layers between amorphous silica and largely crystalline hafnia", "design": {"dopant": "C", "codopant": "Sr", "share": 50}, "added_cations_1e14_per_cm2": {"C": 3.63, "Sr": 3.63}, "method": "Learned potentials made this structure. NEP89 quenched the two films, and PET-MAD relaxed them, and then, with every mass set to 25 u, melted the middle of the stack at 5000 K, held it at 3200 K for 4.5 ps, cooled it to 1400 K in 9 ps and then to 100 K, and relaxed it. r²SCAN at 500 eV (PAW, Γ point, dipole correction) then relaxed it for up to 12 steps, towards 0.12 eV/Å. Atoms tagged 0 stayed where the potentials put them, and those tagged 2 moved as one body. The undoped stacks' and crystalline oxides' values were calculated beforehand in the DFT code, with the same PAW files. A threshold shift is the vacuum step of a blank, which is the same stack with a layer of HfO₂, less this stack's. In trials with C alone, no chain of bonds joined the silica to the hafnia in 12 of 16 cells. The shift of such a cell is that of two separate faces with the oxide between them, and not of a bonded gate stack. About half of the carbon was free CO₂.", "check_against_measurements": "This method missed its check: for six elements, differences between mean shifts were 0.32 V off, where 0.25 was allowed and predicting no change gives 0.44. That supports a large change's direction, and not its size. The other quantities are unchecked. No measured shift was compared for C. Measured with Sr alone, in other stacks: the most negative of five caps of unknown dose (Kirsch et al., Applied Physics Letters, 2008), whose shifts were 0.25 to 0.6 V in size (Sivasubramani et al., VLSI Symposium 2007).", "limits": "There is no silicon channel, gate metal or fixed charge, and the layer was put at the interface by hand. The potentials have no explicit long-range electrostatics. PET-MAD's energies favour large dipoles more than r²SCAN's do, so it probably exaggerates differences between layers. The slab's free faces can set its gap. The melt's height is fixed by an assumed volume for each oxide, which the added thickness mostly repeats.", "note": "This is one small glass. Its step scatters from glass to glass by 0.6 to 1.2 V, depending on the layer, so only the mean of many is a prediction. A state's shares are as the DFT code divides it among the atoms, and another division would give other shares.", "zero_of_the_shifts": "The blank only adds HfO₂ to HfO₂, which should shift nothing, yet its vacuum step lies 0.26 ± 0.05 V from that of the stack with no layer, for an unknown cause. So the zero of these shifts is unsure by about that much, and those from the blank were mostly more negative than the measured ones.", "threshold_shift_of_all_cells_V": {"mean": -0.908, "standard_error": 0.102, "cells": 125, "mean_from_the_stack_with_no_layer": -0.639}, "r2SCAN": {"vacuum_step_hafnia_less_silica_eV": -0.852, "slab_gap_eV": 4.139, "highest_filled_state_shares": {"O": 0.95, "Si": 0.03, "Hf": 0.0, "Sr": 0.02, "C": 0.0}, "lowest_empty_state_shares": {"O": 0.4, "Si": 0.0, "Hf": 0.6, "Sr": 0.0, "C": 0.0}, "threshold_shift_V": -0.978, "largest_force_left_eV_per_angstrom": 1.013, "dopants": {"C": {"effective_coordination_number": 2.42, "oxygen_bond_angstrom": 1.223, "share_of_its_oxygens_on_Si": 0.1, "share_of_its_oxygens_on_Hf": 0.2}, "Sr": {"effective_coordination_number": 4.32, "oxygen_bond_angstrom": 2.459, "share_of_its_oxygens_on_Si": 0.5, "share_of_its_oxygens_on_Hf": 0.39}}, "Si_O_Si_bridges": 42, "oxygens_on_one_Si": 12, "O_O_bonds": 0}, "structure_from_the_learned_potentials": {"cell_angstrom": [10.5, 10.5, 30.0], "elements": "O O Si O O Si O O O O Si Si O Si O O Si Si Si O Si O O O Si Si O O O O Si Si O O O O Si O O O O O Si O Si Si O Si O O O O Si O O O O O O O O Si O Si Si Si O O Si O O O O O Hf O O O O O O Hf Hf Hf Hf O Hf Hf O O O O O O O Hf O Hf O O O O O O Hf O Hf Hf O O Hf O Hf O O O O O Hf Hf Hf O O Hf O O O Hf O O O Hf Hf O O Hf O O O O Hf Hf O O O O Sr C C C O O O O C O O O O Sr Sr Sr O O", "tags": "10011100110111100111001010010100011010000001010000110001011001111111010121122121211112211111222221211221122211222122111111112222111221221211222211111111111111111111", "positions_angstrom": [[9.862, 5.869, 12.073], [4.109, 6.675, 7.54], [1.584, 4.051, 8.063], [10.378, 9.28, 10.046], [7.371, 4.99, 11.043], [3.146, 3.493, 10.626], [2.352, 7.379, 5.787], [8.678, 5.124, 7.68], [3.013, 1.947, 10.161], [8.808, 3.241, 9.706], [1.629, 8.667, 6.507], [8.261, 6.166, 11.827], [0.337, 8.196, 12.835], [1.374, 8.708, 9.715], [3.907, 6.741, 16.058], [1.655, 8.47, 8.134], [7.398, 9.168, 8.596], [3.237, 1.333, 17.33], [9.01, 9.083, 10.897], [4.563, 5.267, 13.409], [3.836, 0.393, 6.365], [2.869, 3.189, 7.595], [1.946, 6.038, 12.848], [0.127, 3.354, 7.899], [2.95, 4.852, 13.364], [7.943, 5.652, 6.316], [7.91, 9.407, 5.496], [7.479, 2.572, 13.738], [6.96, 10.434, 7.676], [9.01, 9.953, 12.246], [5.672, 6.67, 7.96], [6.789, 10.482, 6.055], [5.194, 10.15, 5.815], [2.509, 9.87, 9.976], [3.369, 1.182, 18.974], [5.534, 3.272, 6.721], [0.758, 6.834, 12.096], [0.074, 8.82, 6.019], [6.182, 8.06, 8.655], [6.534, 6.389, 6.628], [7.602, 4.289, 5.444], [2.514, 9.981, 6.113], [3.943, 3.288, 6.366], [4.982, 0.321, 10.415], [9.007, 8.393, 6.222], [4.342, 7.999, 15.087], [3.984, 0.674, 7.97], [2.973, 6.073, 6.534], [8.116, 2.613, 7.347], [3.692, 1.853, 5.611], [2.783, 3.676, 12.209], [2.088, 4.292, 9.663], [9.042, 3.619, 8.195], [3.614, 4.779, 5.712], [7.008, 1.477, 5.411], [4.792, 3.881, 10.612], [8.846, 6.849, 5.669], [6.065, 0.435, 12.349], [7.78, 0.789, 16.627], [8.65, 8.45, 7.82], [5.913, 5.393, 8.928], [3.548, 0.55, 9.56], [5.234, 9.1, 15.842], [9.919, 9.349, 13.609], [5.556, 6.452, 12.9], [5.823, 5.153, 10.49], [1.391, 7.343, 10.635], [5.276, 6.466, 11.286], [7.038, 2.917, 6.181], [7.856, 9.836, 9.985], [1.665, 5.462, 7.285], [5.126, 7.799, 13.648], [0.439, 6.069, 24.583], [1.51, 2.687, 20.697], [0.015, 2.742, 19.275], [8.079, 7.81, 22.574], [5.359, 0.815, 22.769], [8.827, 8.71, 14.552], [8.124, 2.558, 24.528], [3.872, 9.642, 20.947], [0.434, 2.569, 24.588], [5.145, 2.705, 19.005], [3.0, 7.811, 20.431], [0.166, 6.07, 18.693], [2.763, 4.392, 20.35], [0.432, 9.572, 24.589], [6.831, 4.309, 24.156], [7.993, 7.646, 20.532], [6.807, 9.218, 20.234], [4.803, 1.796, 17.138], [0.609, 8.718, 17.478], [3.844, 4.321, 18.51], [8.079, 4.307, 22.57], [8.124, 9.555, 24.534], [5.358, 4.314, 22.766], [1.581, 7.82, 24.16], [0.109, 0.817, 22.772], [2.32, 0.64, 20.543], [2.829, 7.826, 22.573], [4.171, 2.905, 20.84], [2.842, 10.382, 16.782], [8.079, 0.806, 22.576], [5.358, 7.818, 22.768], [9.044, 2.472, 20.742], [7.959, 4.522, 20.41], [0.107, 7.819, 22.773], [4.243, 2.565, 23.055], [6.83, 7.81, 24.159], [1.44, 9.244, 20.371], [6.827, 6.146, 20.252], [1.579, 0.819, 24.163], [8.128, 6.054, 24.529], [9.494, 2.564, 23.057], [6.146, 1.117, 19.644], [5.682, 2.563, 24.583], [2.875, 9.571, 24.533], [9.334, 2.077, 17.59], [1.472, 6.232, 17.105], [10.392, 9.488, 19.115], [2.386, 8.222, 16.835], [2.648, 4.58, 16.866], [0.264, 0.073, 14.11], [3.459, 8.138, 18.52], [7.723, 0.478, 20.521], [2.83, 4.318, 22.57], [2.88, 6.07, 24.524], [2.877, 2.573, 24.532], [9.496, 6.064, 23.057], [3.844, 0.243, 12.376], [9.356, 7.654, 19.022], [3.931, 6.048, 20.952], [9.492, 9.566, 23.06], [6.828, 0.81, 24.16], [0.706, 0.839, 19.172], [5.686, 6.063, 24.58], [4.247, 6.066, 23.051], [9.335, 6.036, 21.023], [0.108, 4.314, 22.772], [1.546, 6.305, 20.08], [9.278, 9.582, 20.938], [1.584, 4.317, 24.158], [4.242, 9.567, 23.058], [5.681, 9.563, 24.586], [2.83, 0.824, 22.576], [2.3, 2.516, 16.757], [7.469, 7.967, 16.94], [7.576, 1.748, 10.833], [8.323, 7.228, 16.685], [8.575, 1.069, 17.525], [4.932, 0.318, 11.803], [7.2, 6.324, 13.1], [9.392, 4.525, 18.952], [6.78, 3.68, 19.106], [8.38, 7.584, 11.007], [7.542, 3.346, 14.616], [1.329, 4.189, 18.595], [2.598, 4.356, 14.839], [7.594, 4.114, 15.469], [9.144, 6.423, 16.516], [6.982, 10.099, 14.589], [5.395, 9.686, 18.227], [2.424, 0.53, 14.374], [8.647, 0.207, 18.602], [2.837, 8.62, 14.852]]}, "structure_after_r2SCAN": {"cell_angstrom": [10.5, 10.5, 30.0], "elements": "O O Si O O Si O O O O Si Si O Si O O Si Si Si O Si O O O Si Si O O O O Si Si O O O O Si O O O O O Si O Si Si O Si O O O O Si O O O O O O O O Si O Si Si Si O O Si O O O O O Hf O O O O O O Hf Hf Hf Hf O Hf Hf O O O O O O O Hf O Hf O O O O O O Hf O Hf Hf O O Hf O Hf O O O O O Hf Hf Hf O O Hf O O O Hf O O O Hf Hf O O Hf O O O O Hf Hf O O O O Sr C C C O O O O C O O O O Sr Sr Sr O O", "tags": "10011100110111100111001010010100011010000001010000110001011001111111010121122121211112211111222221211221122211222122111111112222111221221211222211111111111111111111", "positions_angstrom": [[9.886, 5.902, 12.095], [4.109, 6.675, 7.54], [1.584, 4.051, 8.063], [10.422, 9.386, 10.032], [7.389, 5.02, 11.067], [3.165, 3.505, 10.647], [2.352, 7.379, 5.787], [8.678, 5.124, 7.68], [3.1, 1.93, 10.245], [8.852, 3.293, 9.722], [1.629, 8.667, 6.507], [8.291, 6.206, 11.802], [0.356, 8.235, 12.834], [1.396, 8.761, 9.7], [3.829, 6.888, 15.777], [1.655, 8.47, 8.134], [7.398, 9.168, 8.596], [2.881, 2.271, 16.97], [9.025, 9.082, 10.811], [4.584, 5.348, 13.352], [3.836, 0.393, 6.365], [2.869, 3.189, 7.595], [2.024, 6.117, 12.703], [0.127, 3.354, 7.899], [2.973, 4.949, 13.317], [7.943, 5.652, 6.316], [7.91, 9.407, 5.496], [7.733, 3.131, 13.688], [6.96, 10.434, 7.676], [8.97, 9.9, 12.19], [5.672, 6.67, 7.96], [6.789, 10.482, 6.055], [5.194, 10.15, 5.815], [2.564, 9.883, 9.992], [3.35, 1.822, 18.522], [5.534, 3.272, 6.721], [0.769, 6.894, 12.061], [0.074, 8.82, 6.019], [6.182, 8.06, 8.655], [6.534, 6.389, 6.628], [7.602, 4.289, 5.444], [2.514, 9.981, 6.113], [3.943, 3.288, 6.366], [5.117, 0.316, 10.286], [9.007, 8.393, 6.222], [4.253, 8.246, 14.988], [3.984, 0.674, 7.97], [2.973, 6.073, 6.534], [8.116, 2.613, 7.347], [3.692, 1.853, 5.611], [2.79, 3.662, 12.256], [2.069, 4.246, 9.679], [9.042, 3.619, 8.195], [3.614, 4.779, 5.712], [7.008, 1.477, 5.411], [4.746, 3.991, 10.641], [8.846, 6.849, 5.669], [6.452, 0.792, 12.028], [7.619, 1.434, 16.157], [8.65, 8.45, 7.82], [5.913, 5.393, 8.928], [3.628, 0.548, 9.567], [5.095, 9.366, 15.771], [10.068, 9.56, 13.469], [5.575, 6.56, 12.884], [5.842, 5.191, 10.5], [1.356, 7.39, 10.591], [5.342, 6.55, 11.264], [7.038, 2.917, 6.181], [7.872, 9.832, 9.962], [1.665, 5.462, 7.285], [5.168, 7.921, 13.631], [0.379, 6.929, 24.135], [1.444, 3.509, 20.18], [0.089, 3.567, 18.598], [8.02, 8.67, 22.127], [5.299, 1.675, 22.322], [9.104, 9.166, 14.653], [8.064, 3.418, 24.081], [3.818, 10.485, 20.505], [0.374, 3.429, 24.14], [4.971, 3.562, 18.575], [2.902, 8.661, 20.036], [-0.013, 6.899, 18.609], [2.657, 5.296, 20.001], [0.372, 10.432, 24.142], [6.772, 5.17, 23.708], [7.887, 8.529, 20.066], [6.719, 10.094, 19.802], [4.288, 3.062, 16.63], [0.426, 9.952, 16.916], [3.722, 5.237, 18.234], [8.02, 5.167, 22.123], [8.064, 10.415, 24.087], [5.299, 5.175, 22.318], [1.522, 8.68, 23.713], [0.049, 1.677, 22.324], [2.231, 1.481, 20.12], [2.77, 8.686, 22.126], [4.069, 3.672, 20.419], [2.713, 11.368, 16.179], [8.02, 1.666, 22.128], [5.299, 8.678, 22.32], [8.976, 3.262, 20.174], [7.893, 5.284, 19.931], [0.047, 8.679, 22.326], [4.184, 3.425, 22.608], [6.77, 8.67, 23.711], [1.332, 10.064, 19.97], [6.81, 6.968, 19.887], [1.52, 1.68, 23.716], [8.069, 6.914, 24.082], [9.435, 3.424, 22.61], [6.15, 2.003, 19.023], [5.623, 3.423, 24.135], [2.815, 10.431, 24.086], [9.189, 2.792, 17.026], [1.349, 7.261, 16.909], [10.278, 10.348, 18.695], [2.098, 9.176, 16.492], [2.535, 5.547, 16.64], [0.452, 0.382, 13.482], [3.225, 9.045, 18.105], [7.67, 1.402, 20.047], [2.77, 5.178, 22.122], [2.82, 6.93, 24.077], [2.817, 3.433, 24.084], [9.437, 6.924, 22.609], [4.349, 0.203, 12.388], [9.23, 8.531, 18.486], [3.909, 6.926, 20.527], [9.433, 10.426, 22.613], [6.768, 1.67, 23.713], [0.631, 1.634, 18.807], [5.626, 6.923, 24.132], [4.187, 6.926, 22.604], [9.344, 6.884, 20.49], [0.049, 5.174, 22.324], [1.47, 7.177, 19.913], [9.162, 10.443, 20.499], [1.524, 5.177, 23.711], [4.182, 10.427, 22.611], [5.622, 10.423, 24.139], [2.77, 1.684, 22.129], [1.657, 3.37, 17.054], [7.28, 7.766, 16.241], [8.54, 1.91, 11.443], [8.298, 7.217, 16.087], [8.439, 1.779, 17.034], [5.301, 0.445, 11.626], [7.238, 6.457, 13.075], [9.282, 5.289, 18.465], [6.586, 4.575, 18.718], [8.457, 7.562, 10.903], [7.45, 3.773, 14.64], [1.235, 5.269, 18.392], [2.485, 4.593, 14.788], [7.163, 4.448, 15.534], [9.278, 6.59, 15.987], [6.979, 10.065, 14.438], [5.166, 10.52, 17.966], [2.593, 1.046, 13.77], [8.539, 0.984, 18.14], [2.827, 8.987, 14.602]]}, "run_times": ["melt and quench of 2 cells with the learned potential PET-MAD, 64 runs (164 atoms): 3,120 to 6,365 s each on 4 vCPUs (AMD EPYC, Intel Xeon).", "r²SCAN relaxation, 126 runs (164 atoms): 110 to 1,113 s each on 16 vCPUs (AMD EPYC, Intel Xeon).", "HSE06 single point, 4 runs (164 atoms): 417 to 576 s each on 16 vCPUs (AMD EPYC)."]}